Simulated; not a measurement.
{"formula": "Ca2BiF", "space_group": "P2_1/c", "property": "point defect", "of": {"defect": "Sn on Bi's site"}, "method": {"name": "HSE06 supercell at one k-point, with the atoms held where r²SCAN+rVV10 left them after a search in PBEsol, and corrected for its size", "program": "VASP 6.6.1, with our DFT code for the band gap and the permittivities, our DFT code for the step to the valence-band top, and pydefect 0.10.1 for the correction", "known_error": "Only two deep acceptors' levels were checked, which were 0.06 and 0.13 eV deeper than measured; it binds localised holes less deeply than our study in r²SCAN, by up to 2 eV in the widest gaps. Any check of this hybrid's levels against measurement, here or in the notes, used r²SCAN's step from the supercell's highest filled level to the valence-band top. None was repeated with the hybrid's own step, which is used here. That step is calculated in our DFT code, and is taken to be the same in VASP."}, "notes": ["Charges from +3 to −1 were calculated, in a supercell of 48 atoms whose images lie 9.7 Å apart. There, at one mean-value k-point, away from Γ, VASP relaxed 18 defect structures with PBEsol, and then, with r²SCAN+rVV10, the best at each charge that the defect held. A relaxation stops, often at its first step in the second functional, once it is predicted to gain under 4 meV more in the first or 8 meV in the second, and that gain is counted. One that runs out of steps may have up to 50 meV left. The size correction (after Kumagai and Oba) uses a static permittivity of 13 to 29 by axis.", "Each charge's spin was chosen at a k-point that splits degenerate levels, and in PBEsol unless another came close there, so a higher one may be the true one. Only the nearest neighbours are listed, so longer bonds may be left out.", "The remaining notes are on the crystal's structure and ground state.", "Without spin–orbit coupling, the gap in r²SCAN+rVV10 of a compound of Pb, Bi or Po can be far wider than the real one, as it is in PbTe and Bi₂Te₃.", "With spin–orbit coupling a gap in r²SCAN+rVV10 is usually too narrow, so it needn't be nearer the real one than the gap without."], "caution": "Some of these results are doubtful; see the notes after them.", "structure": {"cell": {"a": 9.001, "b": 6.67, "c": 7.064, "beta": 101.91}, "sites": [["Ca", "4e", 0.0428, 0.2398, 0.3807], ["Ca", "4e", 0.3574, 0.5064, 0.2185], ["Bi", "4e", 0.2821, 0.5113, 0.688], ["F", "4e", 0.0993, 0.0449, 0.6561]], "relaxed_in": "r²SCAN+rVV10", "starting_structure": "a calculated one from the Alexandria database"}, "values": {"host_band_gap_eV": 1.56, "stable_charges": [1, 0, -1], "further_charges_may_be_stable": true, "transition_levels": [{"charges": "+1/0", "above_valence_band_eV": 0.02, "below_conduction_band_eV": 1.54}, {"charges": "0/-1", "above_valence_band_eV": 0.32, "below_conduction_band_eV": 1.24}]}, "ground_state": {"method": "r²SCAN+rVV10", "program": "our DFT code", "energy_above_hull_meV_per_atom": 18, "magnetic_order": "none"}, "notes_on_the_results": {"notes": ["VASP then ran HSE06 on four of the defect's structures and on the perfect cell, with the atoms held. Those are the states that were stable in r²SCAN or might become so, and the hybrid hasn't tested any other charge. The valence-band top is the perfect cell's highest level, moved by HSE06's own step from its k-point to the true top, and the gap of 1.6 eV is HSE06's by our DFT code. These values leave out spin–orbit coupling, which narrows the ground state's gap by 0.42 eV. The step from the perfect cell's highest filled level to the valence-band top is 0.43 eV, by two HSE06 runs in our DFT code on r²SCAN+rVV10's structures: the perfect supercell at its one k-point, and the crystal's own cell on a k-mesh. Having only one k-point shifts that level, usually downwards through the exact exchange, and counting the step from it cancels that error.", "As the Fermi level rises through the gap, the defect's charge goes from +1 to 0, then −1. (+1/0) lies 0.02 eV above the valence-band top and 1.54 eV below the conduction-band bottom. (0/−1) lies 0.32 eV above the valence-band top and 1.24 eV below the conduction-band bottom.", "Counting from the valence-band top, the study from r²SCAN+rVV10's energies, in the same gap, has (0/−1) at 0.58 eV. That study's energy at a charge of 0 isn't plain r²SCAN's, whose self-interaction tends to spread a carrier. The trapped hole's energy is taken from its orbital, as calculated in the same structure without that carrier.", "At a charge of −1, it has 8 Ca at 3.13 to 3.47 Å and 3 F at 3.51 to 3.86 Å, where Bi had 8 Ca at 3.18 to 3.67 Å and 3 F at 3.50 to 3.82 Å. At a charge of 0, with one unpaired electron and 55% of the atoms' spin on one Sn, it has 8 Ca at 3.17 to 3.72 Å and 3 F at 3.49 to 3.86 Å, where Bi had 8 Ca at 3.18 to 3.67 Å and 3 F at 3.50 to 3.82 Å. At a charge of +1, with two unpaired electrons and 56% of the atoms' spin on one Sn, it has 8 Ca at 3.20 to 3.89 Å and 4 F at 3.49 to 3.85 Å, where Bi had 8 Ca at 3.18 to 3.67 Å and 4 F at 3.50 to 3.91 Å.", "With self-interaction taken out, the study in r²SCAN traps a hole 0.58 eV from the valence-band top, at a charge of 0. Methods can differ by half an eV or more on such a carrier, even on one structure.", "No starting structure put a second hole into the first one's distortion, so a state with two may lie lower than any here, which would deepen its level or add one.", "The level (+1/0) lies so near the valence-band top that the charge +1 may not be stable."]}, "run_times": {"this_property": ["Our DFT code, r²SCAN single point (16 atoms, 24 k-points): 14 s on 4 vCPUs (AMD EPYC).", "Our DFT code, r²SCAN single point (16 atoms, 90 k-points): 11 s on 16 vCPUs (AMD EPYC).", "Our DFT code, r²SCAN single point with band energies (16 atoms, 24 k-points, bands at 74 k-points): 17 s on 16 vCPUs (AMD EPYC).", "Our DFT code, r²SCAN single point with band energies, 3 runs (16 atoms): from 17 s (24 k-points, bands at 10 k-points) to 24 s (24 k-points, bands at 22 k-points) on 4 vCPUs (AMD EPYC), summing to 62 s.", "Our DFT code, HSE06 single point with band energies (16 atoms, 40 k-points, bands at 2 k-points): 2.1 min on 32 vCPUs (AMD EPYC).", "Our DFT code, r²SCAN DFPT Γ-point phonons, permittivity and Born charges with their ground state (16 atoms, 36 k-points, 100-point k-mesh for the density and further k-points of its own for the field's response): 2.0 min on 16 vCPUs (AMD EPYC).", "pydefect, finite-size charge corrections, 29 runs: 2 to 4 s each on 4 vCPUs (AMD EPYC), summing to 69 s.", "Our DFT code, HSE06 single point of the perfect supercell for the step to the valence-band top (48 atoms, 1 k-point): 32 s on 16 vCPUs (Intel Xeon).", "Our DFT code, HSE06 single point with band edges for the step to the valence-band top (16 atoms, 48 k-points): 61 s on 16 vCPUs (Intel Xeon).", "Its runs, timed or not, include those on the perfect crystal, and the semilocal search for the defect's structures."]}}